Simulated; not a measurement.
{"formula": "NiPdI4", "space_group": "C2/m", "property": "band gap", "method": {"name": "HSE06, without phonons or spin–orbit coupling", "program": "dft", "known_error": "In our tests on 44 magnetic insulators of 3d metals, HSE06 missed the measured gap, mostly an edge of absorption, by 0.7 eV on average, and was usually too wide."}, "notes": ["Those differ slightly, which adds to the error of any difference between the runs, and can by itself fail a check.", "Whether the gap is direct is judged in the zone of the magnetic cell, which is twice as large as the crystal's primitive cell and folds its bands.", "Spin–orbit coupling, which is left out, may narrow this gap.", "In our tests on 207 iodides, it took 0.2 eV off the gap in the median, and up to 0.5.", "HSE06 can hold up moments and open a false gap in a compound that is really a metal, as many with one d electron or a mixed valence are.", "HSE06 with spin–orbit coupling isn't set up here for magnets.", "The remaining notes are on the crystal's structure and ground state.", "The ground state's two gaps alone don't show whether spin–orbit coupling has inverted the bands.", "r²SCAN+U+rVV10 can choose the wrong magnetic order, or give one to a crystal that really has none."], "caution": "The crystal's structure or ground state is in some doubt; see the notes after the results.", "values": {"band_gap_eV": 0.66, "gap_type": "indirect", "least_direct_gap_eV": 1.03, "band_gap_with_spin_orbit_eV": null, "sizes_of_the_largest_moments_within_atomic_spheres_μB": {"Ni": 1.55, "I": 0.1}}, "structure": {"cell": {"a": 14.627, "b": 3.876, "c": 7.442, "beta": 115.93}, "sites": [["Ni", "2a", 0, 0, 0], ["Pd", "2d", 0, 0.5, 0.5], ["I", "4i", 0.1021, 0, 0.4284], ["I", "4i", 0.3681, 0, 0.9882]], "relaxed_in": "r²SCAN+U+rVV10 (U = 2.4 eV on Ni)", "starting_structure": "a calculated one from the Alexandria database"}, "ground_state": {"method": "r²SCAN+U+rVV10", "program": "dft", "energy_above_hull_meV_per_atom": 67, "band_gap_eV": 0.16, "band_gap_with_spin_orbit_eV": 0.07, "magnetic_order": "antiferromagnetic"}, "notes_on_the_results": {"notes": ["The remaining notes are on the crystal's structure and ground state.", "The crystal's relaxation moved far from the starting structure."]}, "run_times": {"this_property": ["HSE06 single point with band energies, 2 runs (12 atoms, 36 k-points, spin-polarised): 3.1 min (bands at 8 k-points) and 4.2 min (bands at 14 k-points) on 16 vCPUs (Intel Xeon).", "PBEsol+U single point (12 atoms, 12 k-points, spin-polarised): 12 s on 4 vCPUs (Intel Xeon).", "PBEsol+U single point (12 atoms, 12 k-points, spin-polarised): 7 s on 16 vCPUs (Intel Xeon).", "PBEsol+U search for the lowest filling of the orbitals (12 atoms, 12 k-points, spin-polarised, light settings): 79 s on 4 vCPUs (Intel Xeon).", "HSE06 single point with band energies (12 atoms, 36 k-points, bands at 8 k-points, spin-polarised): 8.0 min on 32 vCPUs (Intel Xeon).", "Together these used 6.3 vCPU-hours."]}}